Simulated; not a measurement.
{"material": "amorphous Zr₀.₈Hf₀.₂O₂ on Si", "family": "amorphous insulators on silicon, germanium and other cubic channels", "design": {"channel": "Si", "host": "Zr", "guest": "Hf", "share": 0.2, "nitrogen": 0}, "what": "one cell of amorphous Zr₀.₈Hf₀.₂O₂", "formula": "Hf7Zr28O70", "method": "Quenched from the melt with the learned potential PET-MAD, which also gave the vibrations, and relaxed with its cell in r²SCAN (our DFT code). The gap with vibrations is from one snapshot, so its difference from the gap at rest is noisy. A gap is at Γ. It passes over one filled level for every 20 anions, and up to as many empty ones that are spread over fewer than ten atoms. The optical permittivity is from r²SCAN in VASP.", "check_against_measurements": {"summary": "This method failed its check, against internal photoemission from one group on 12 channels and photoemission from seven groups on silicon. Between channels, a change in the insulator's conduction edge over the channel's valence edge was 0.68 eV off (root mean square), where 0.5 was allowed and predicting no change gives 0.70. A change of insulator was 0.69 eV off for electrons, against 0.64, and 0.87 for holes, against 0.92. Without silica, both were about twice as far off as predicting no change. Against internal photoemission, the conduction edges of insulators other than silica lay 0.5 eV too low on silicon, on average, and 0.5 eV too high on germanium. Barriers for holes were 0.7 eV too high on average, and Al₂O₃'s and HfO₂'s on silicon 0.9 to 2.3 eV too high. Nine of the alloy channels weren't compared, SiGe among them. The channel's gap, which the barrier for electrons subtracts, is unchecked, as are the density, the permittivity and the bonds.", "properties": {}}, "caveats": ["By our own rule, a cell is partly crystallised if its cations' strongest Bragg peak is over half a perfect crystal's. Glassy ones have 0.15 to 0.4 of it, and some lie between.", "The hybrid's gaps of these glasses can miss those of real films by about 2 eV either way. Silica's is 9.9 eV against a measured 8.9 (Afanas'ev and Stesmans, 2000)."], "quench_ps": 14.7, "partly_crystallised": false, "density_g_cm3": 6.207, "optical_permittivity_zz": 4.669, "gap_ev": {"r2scan": 4.256, "hse06": 5.341, "dielectric_dependent_pbe0": 5.767, "dielectric_dependent_pbe0_with_vibrations": 5.426}, "cations": {"Hf": {"anions_around": 6.429, "median_bond_angstrom": 2.103}, "Zr": {"anions_around": 6.679, "median_bond_angstrom": 2.144}}, "largest_force_left_ev_angstrom": 0.092, "structure_from_learned_potential": {"lattice_angstrom": [[10.957, 0.0, 0.0], [0.0, 10.957, 0.0], [0.0, 0.0, 10.957]], "sites_fractional": [["Hf", 0.0629, 0.6159, 0.1489], ["O", 0.2421, 0.8609, 0.8039], ["O", 0.9143, 0.7043, 0.2191], ["Zr", 0.4911, 0.4691, 0.3006], ["O", 0.6759, 0.6139, 0.1244], ["O", 0.1907, 0.5408, 0.0139], ["O", 0.4021, 0.1278, 0.5639], ["O", 0.7847, 0.256, 0.1124], ["O", 0.7974, 0.8055, 0.4085], ["O", 0.2129, 0.3163, 0.0404], ["O", 0.0083, 0.2341, 0.0013], ["O", 0.949, 0.9762, 0.586], ["O", 0.4188, 0.5838, 0.173], ["O", 0.5778, 0.3889, 0.1453], ["Zr", 0.797, 0.2499, 0.6473], ["Hf", 0.417, 0.9321, 0.5606], ["Zr", 0.7457, 0.6558, 0.2965], ["O", 0.3951, 0.7461, 0.5627], ["Hf", 0.3892, 0.5715, 0.6169], ["Zr", 0.5893, 0.2036, 0.0832], ["O", 0.2561, 0.364, 0.6088], ["Zr", 0.8464, 0.2032, 0.9295], ["Zr", 0.2047, 0.4406, 0.4232], ["O", 0.8298, 0.0439, 0.0166], ["O", 0.4132, 0.2416, 0.0965], ["O", 0.4986, 0.4001, 0.6175], ["O", 0.8509, 0.5678, 0.4593], ["Zr", 0.3495, 0.2371, 0.7356], ["O", 0.0355, 0.7532, 0.477], ["O", 0.0546, 0.7606, 0.7276], ["O", 0.3717, 0.5213, 0.434], ["O", 0.3807, 0.0643, 0.2703], ["Zr", 0.6155, 0.0374, 0.7902], ["Zr", 0.1744, 0.1377, 0.9748], ["O", 0.9327, 0.2995, 0.7828], ["Zr", 0.0752, 0.4069, 0.9354], ["O", 0.3036, 0.4098, 0.2471], ["O", 0.4924, 0.5416, 0.9567], ["O", 0.231, 0.9606, 0.0249], ["Zr", 0.8485, 0.1007, 0.2035], ["Hf", 0.9077, 0.3974, 0.3818], ["O", 0.3399, 0.7371, 0.9699], ["Hf", 0.9578, 0.8958, 0.9858], ["Zr", 0.2937, 0.2241, 0.2444], ["Zr", 0.5419, 0.2396, 0.5227], ["Zr", 0.5125, 0.7071, 0.0698], ["O", 0.7848, 0.1138, 0.7777], ["Zr", 0.707, 0.7198, 0.8131], ["O", 0.3141, 0.0972, 0.8521], ["O", 0.8185, 0.6442, 0.6722], ["Zr", 0.7678, 0.9439, 0.5318], ["Zr", 0.1005, 0.9464, 0.7001], ["Zr", 0.0426, 0.1136, 0.4462], ["Zr", 0.7015, 0.528, 0.5682], ["O", 0.5722, 0.6035, 0.6965], ["O", 0.7269, 0.4057, 0.7072], ["O", 0.8291, 0.8048, 0.9102], ["O", 0.6766, 0.3125, 0.9336], ["O", 0.3084, 0.5807, 0.7722], ["O", 0.574, 0.9398, 0.4593], ["O", 0.8044, 0.4718, 0.251], ["O", 0.1989, 0.6054, 0.5418], ["O", 0.879, 0.017, 0.3726], ["O", 0.0649, 0.4912, 0.2978], ["O", 0.1697, 0.1129, 0.1702], ["O", 0.5666, 0.8048, 0.9127], ["O", 0.2287, 0.9143, 0.5659], ["O", 0.4298, 0.8827, 0.1206], ["Zr", 0.3826, 0.9114, 0.917], ["O", 0.5506, 0.2019, 0.7291], ["O", 0.6546, 0.0784, 0.2179], ["O", 0.9446, 0.2273, 0.3044], ["O", 0.9416, 0.2494, 0.5384], ["O", 0.476, 0.2885, 0.3617], ["O", 0.0435, 0.0157, 0.8711], ["O", 0.6949, 0.1197, 0.5505], ["O", 0.0668, 0.5091, 0.773], ["O", 0.464, 0.9452, 0.7343], ["O", 0.731, 0.3524, 0.4833], ["O", 0.0642, 0.7446, 0.0069], ["O", 0.4111, 0.3504, 0.8678], ["O", 0.7172, 0.5521, 0.8996], ["O", 0.9648, 0.9447, 0.1655], ["Zr", 0.7504, 0.4586, 0.0665], ["Zr", 0.9972, 0.6234, 0.6117], ["O", 0.0345, 0.4467, 0.5289], ["O", 0.6125, 0.7858, 0.2348], ["O", 0.61, 0.5734, 0.4048], ["O", 0.9469, 0.4921, 0.0447], ["Zr", 0.225, 0.7659, 0.4503], ["O", 0.1729, 0.2765, 0.8202], ["Zr", 0.5302, 0.9392, 0.2769], ["Zr", 0.1941, 0.6879, 0.8618], ["Zr", 0.3646, 0.4349, 0.046], ["Hf", 0.9692, 0.8467, 0.3297], ["O", 0.1258, 0.1339, 0.6238], ["O", 0.5539, 0.0643, 0.9578], ["O", 0.7023, 0.8852, 0.6918], ["O", 0.1537, 0.7546, 0.2569], ["Hf", 0.0816, 0.3164, 0.6626], ["O", 0.3606, 0.8595, 0.3578], ["O", 0.1208, 0.9638, 0.3604], ["Zr", 0.5735, 0.4381, 0.8195], ["Zr", 0.2489, 0.9371, 0.2081], ["O", 0.175, 0.2518, 0.3964]]}, "structure_after_r2scan": {"lattice_angstrom": [[10.832, 0.052, 0.072], [0.052, 11.153, 0.146], [0.072, 0.146, 10.905]], "sites_fractional": [["Hf", 0.0597, 0.6122, 0.148], ["O", 0.2843, 0.8853, 0.79], ["O", 0.9072, 0.7075, 0.2092], ["Zr", 0.5016, 0.4562, 0.3152], ["O", 0.6798, 0.6059, 0.1186], ["O", 0.197, 0.5517, 0.0169], ["O", 0.3776, 0.1053, 0.6131], ["O", 0.7758, 0.2432, 0.1024], ["O", 0.7795, 0.8056, 0.3982], ["O", 0.2237, 0.3235, 0.0273], ["O", 0.0067, 0.2477, 0.9883], ["O", 0.9353, 0.9725, 0.5836], ["O", 0.4263, 0.5722, 0.1841], ["O", 0.5736, 0.3875, 0.137], ["Zr", 0.7592, 0.2518, 0.6324], ["Hf", 0.3992, 0.9227, 0.6333], ["Zr", 0.7416, 0.6558, 0.2859], ["O", 0.3949, 0.76, 0.5536], ["Hf", 0.3919, 0.5885, 0.6232], ["Zr", 0.5795, 0.2114, 0.0557], ["O", 0.2505, 0.3405, 0.5931], ["Zr", 0.8485, 0.1985, 0.9114], ["Zr", 0.2113, 0.4378, 0.4281], ["O", 0.8186, 0.0335, 0.002], ["O", 0.4135, 0.2297, 0.1256], ["O", 0.4327, 0.4288, 0.7097], ["O", 0.8559, 0.5748, 0.434], ["Zr", 0.3658, 0.2552, 0.73], ["O", 0.0345, 0.7573, 0.48], ["O", 0.0741, 0.7676, 0.7381], ["O", 0.3891, 0.5002, 0.4586], ["O", 0.3921, 0.0734, 0.3572], ["Zr", 0.6883, 0.9607, 0.8552], ["Zr", 0.1693, 0.147, 0.9734], ["O", 0.9106, 0.287, 0.7592], ["Zr", 0.0898, 0.418, 0.9322], ["O", 0.3135, 0.3972, 0.2619], ["O", 0.4767, 0.546, 0.9533], ["O", 0.179, 0.9486, 0.008], ["Zr", 0.8293, 0.0928, 0.2009], ["Hf", 0.9113, 0.3941, 0.3806], ["O", 0.3543, 0.7748, 0.9989], ["Hf", 0.9732, 0.904, 0.9827], ["Zr", 0.3056, 0.2086, 0.2744], ["Zr", 0.5224, 0.1484, 0.4924], ["Zr", 0.5157, 0.6909, 0.0675], ["O", 0.7572, 0.1095, 0.7702], ["Zr", 0.727, 0.7005, 0.8023], ["O", 0.326, 0.1141, 0.8766], ["O", 0.8431, 0.636, 0.6674], ["Zr", 0.7537, 0.9389, 0.5237], ["Zr", 0.0818, 0.9574, 0.6884], ["Zr", 0.024, 0.1149, 0.4363], ["Zr", 0.7192, 0.5383, 0.5555], ["O", 0.5826, 0.6165, 0.6892], ["O", 0.7127, 0.4162, 0.6949], ["O", 0.8368, 0.831, 0.8843], ["O", 0.6962, 0.3171, 0.9201], ["O", 0.2885, 0.6211, 0.7675], ["O", 0.5506, 0.9517, 0.4827], ["O", 0.8034, 0.4639, 0.2457], ["O", 0.2078, 0.6091, 0.5296], ["O", 0.8762, 0.0055, 0.3665], ["O", 0.072, 0.4924, 0.2923], ["O", 0.191, 0.1127, 0.1656], ["O", 0.6021, 0.7922, 0.925], ["O", 0.2211, 0.9161, 0.5653], ["O", 0.4031, 0.9681, 0.1272], ["Zr", 0.4008, 0.9532, 0.9317], ["O", 0.5562, 0.2391, 0.6495], ["O", 0.6437, 0.0677, 0.2237], ["O", 0.9275, 0.2196, 0.2965], ["O", 0.9294, 0.248, 0.5287], ["O", 0.4857, 0.2836, 0.376], ["O", 0.0294, 0.0353, 0.8563], ["O", 0.7097, 0.1183, 0.5102], ["O", 0.0635, 0.4912, 0.7614], ["O", 0.5103, 0.9535, 0.7735], ["O", 0.7434, 0.3731, 0.4743], ["O", 0.0558, 0.741, 0.9982], ["O", 0.4627, 0.3128, 0.9118], ["O", 0.725, 0.5487, 0.9011], ["O", 0.9654, 0.9484, 0.1601], ["Zr", 0.7599, 0.4479, 0.0687], ["Zr", 0.0284, 0.6241, 0.627], ["O", 0.0356, 0.4463, 0.5268], ["O", 0.5909, 0.7859, 0.2197], ["O", 0.6097, 0.5788, 0.4038], ["O", 0.9523, 0.4924, 0.041], ["Zr", 0.2256, 0.7823, 0.4459], ["O", 0.1744, 0.2767, 0.8115], ["Zr", 0.5095, 0.9358, 0.2819], ["Zr", 0.2144, 0.7275, 0.8831], ["Zr", 0.376, 0.4232, 0.0635], ["Hf", 0.9634, 0.839, 0.3275], ["O", 0.1092, 0.1276, 0.6132], ["O", 0.5679, 0.0548, 0.9667], ["O", 0.711, 0.863, 0.686], ["O", 0.1361, 0.7561, 0.2476], ["Hf", 0.0697, 0.3056, 0.6544], ["O", 0.3457, 0.8396, 0.3146], ["O", 0.1175, 0.958, 0.3558], ["Zr", 0.5771, 0.4429, 0.8265], ["Zr", 0.222, 0.9278, 0.1912], ["O", 0.156, 0.2523, 0.3896]]}, "run_times": ["r²SCAN and HSE06 on the channel's crystal in our DFT code (8 atoms): 26 s on 16 vCPUs (Intel Xeon).", "melt, quench and vibrations of the glass with PET-MAD, 6 runs (105 atoms): 776 to 2,480 s each on 4 vCPUs (AMD EPYC, Intel Xeon).", "r²SCAN relaxation of the glass in our DFT code, 6 runs (105 atoms): 126 to 591 s each on 16 vCPUs (AMD EPYC, Intel Xeon).", "levels of the glass in our DFT code, once with HSE06 and twice with dielectric-dependent PBE0, 6 runs (105 atoms): 230 to 538 s each on 16 vCPUs (AMD EPYC, Intel Xeon).", "melt and quench of the insulator on the channel with PET-MAD, 10 runs (209 atoms): 1,009 to 3,048 s each on 16 vCPUs (AMD EPYC).", "r²SCAN relaxation of the stack in our DFT code, 10 runs (209 atoms): 122 to 432 s each on 16 vCPUs (AMD EPYC, Intel Xeon)."]}